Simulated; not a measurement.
{"material": "KNbO₃/SrZrO₃ on KNbO₃(001)", "family": "junctions of perovskite oxides", "design": {"substrate": "KNbO3", "face": "001", "first": "KNbO3", "second": "SrZrO3"}, "junction": "KNbO₃/SrZrO₃ on KNbO₃(001)", "structure": "perovskite", "substrate": "KNbO₃", "face": "(001)", "method": {"program": "dft", "version": "0.2.0 for most permittivities and relaxations of superlattices", "settings": "PAW at 520 eV. Each layer is relaxed in r²SCAN as a strained bulk crystal. Its band edges are those of a dielectric-dependent hybrid, which is PBE0 with its share of exact exchange set once to the inverse of the layer's electronic permittivity in r²SCAN. r²SCAN adds the shifts from a finer k-mesh and from spin–orbit coupling. The potentials at the atoms of an r²SCAN superlattice line up the two layers, whose middles are held while the interfaces relax, and the barriers are the mean of its two interfaces'."}, "check_against_measurements": {"summary": "The barrier for holes was compared with five measured junctions (Schafranek et al., 2011; Treske et al., 2015; Baniecki et al., 2017; Kim et al., 2019; Hoffmann et al., 2026), which are too few for a verdict. Two of the five are photoemission values that their authors think 0.3 and 0.4 eV too small, and two more junctions were left out since laboratories disagree. Its mean error was 0.58 eV in a value, more than the measured values' mean size of 0.34 eV, and 0.43 eV in a change between two junctions, which beats predicting no change (0.73 eV) only through one of the five. Two barriers calculated as 1.1 eV were measured as 0.16 and 0.30 eV, and one calculated as −0.54 eV as 0.15 eV. HSE06, which hadn't been chosen beforehand, did better on the same five, with 0.37 eV in a value and 0.16 eV in a change. The barrier for electrons did worse than predicting no change, with a mean error of 1.2 eV on six junctions, whose values were derived from valence offsets and gaps, or from tunnelling fits that their authors call underestimates (Kim et al., 2017 and 2019; Cho et al., 2021). Alloys and the gaps are unchecked.", "properties": {"barrier for holes": {"bar": "missed, with too few cases, an error in a change of 0.43 eV, against a bar of 0.35 and 0.73 for predicting no change, and an error in a value of 0.58 eV, against a bar of 0.17", "least_change_taken_as_resolved": "0.75 eV"}}, "failed": {"barrier for electrons": "an error in a change of 0.83 eV, against a bar of 0.13 and 0.27 for predicting no change"}}, "warnings": "An alloy is one small ordered cell, the interfaces are undoped, and the atoms don't vibrate. Whether a layer could be grown, or would relax its strain, separate or take another structure, is untested. Each bulk layer keeps a centre of inversion, so a ferroelectric is calculated unpolarised. The superlattice's free planes can polarise. In five junctions with a titanate, barring their moves in the plane changed the r²SCAN line-up by up to 0.05 eV. Relaxed in the DFT code's r²SCAN, eleven alloys' lattice constants lay from 0.1% below to 0.8% above the interpolated ones, so an alloy's strains can be out by that much. Two B cations in equal amounts are in rock-salt order, whose gap may be far from a random alloy's. The layers share an AO plane at one interface and a BO₂ plane at the other, and the barriers are the mean of the two. Those planes leave no charge even where the cations' valences differ, so any electron gas is left out.", "definitions": "The barrier for electrons is the second layer's conduction edge less the first's, and that for holes is the first's valence edge less the second's. Of the four methods, the last is the result, and the only one that the check against measurements speaks of. The substrate only sets the lattice in the plane. Strain is positive under tension, against a lattice that in an alloy is interpolated linearly between calculated ones.", "barriers_from_the_first_layer_into_the_second_eV": {"r²SCAN": {"electrons": 2.289, "holes": 0.062}, "HSE06": {"electrons": 2.394, "holes": 0.127}, "dielectric-dependent hybrid": {"electrons": 2.542, "holes": 0.469}, "that hybrid with spin–orbit coupling": {"electrons": 2.562, "holes": 0.453}}, "calculated_alignment": "straddling (type I)", "layers": [{"material": "KNbO₃", "is_an_ordered_model_of_an_alloy": false, "strains_along_the_cell_vectors_in_the_plane_percent": [0.0, 0.0], "principal_strains_in_the_plane_percent": [0.0, 0.0], "strain_along_the_growth_percent": 0.0, "mean_bonds_A": {"Nb–O": 1.998}, "mean_B_O_B_angles_degrees": {"in the plane": 180.0, "across the plane": 180.0}, "electronic_permittivity_r2scan": 5.73, "share_of_exact_exchange": 0.174, "orbitals_of_the_edges_r2scan": {"valence": {"O 2p": 1.0}, "conduction": {"Nb 4d": 1.0}}, "gap_eV": {"r²SCAN": 1.947, "HSE06": 2.828, "dielectric-dependent hybrid": 2.934, "that hybrid with spin–orbit coupling": 2.889}, "structure_before_relaxing_A": {"symbols": ["O", "O", "O", "O", "O", "O", "O", "O", "O", "O", "O", "O", "Nb", "Nb", "Nb", "Nb", "K", "K", "K", "K"], "cell": [[5.652, 0.0, 0.0], [0.0, 5.652, 0.0], [0.0, 0.0, 7.992]], "positions": [[1.2717, 1.5543, -0.199828], [4.0977, 1.2717, 0.199828], [1.5543, 4.3803, -0.199828], [4.3803, 4.0977, 0.199828], [0.28256, 0.0, 1.998], [2.54344, 2.826, 1.998], [1.2717, 1.5543, 4.195828], [4.0977, 1.2717, 3.796172], [1.5543, 4.3803, 4.195828], [4.3803, 4.0977, 3.796172], [-0.28256, 0.0, 5.994], [3.10856, 2.826, 5.994], [0.0, 0.0, 0.0], [2.826, 2.826, 0.0], [0.0, 0.0, 3.996], [2.826, 2.826, 3.996], [2.826, 0.0, 1.998], [0.0, 2.826, 1.998], [2.826, 0.0, 5.994], [0.0, 2.826, 5.994]]}, "structure_after_relaxing_A": {"symbols": ["O", "O", "O", "O", "O", "O", "O", "O", "O", "O", "O", "O", "Nb", "Nb", "Nb", "Nb", "K", "K", "K", "K"], "cell": [[5.652, 0.0, 0.0], [0.0, 5.652, 0.0], [0.0, 0.0, 7.992261]], "positions": [[1.413109, 1.412932, 7.992041], [4.239109, 1.413068, 0.00022], [1.412891, 4.238932, 7.992041], [4.238891, 4.239068, 0.00022], [-0.000508, -0.000347, 1.998065], [2.826508, 2.825653, 1.998065], [1.413109, 1.412932, 3.99635], [4.239109, 1.413068, 3.99591], [1.412891, 4.238932, 3.99635], [4.238891, 4.239068, 3.99591], [5.652508, 0.000347, 5.994196], [2.825492, 2.826347, 5.994196], [0.0, -0.0, 0.0], [2.826, 2.826, 0.0], [0.0, -0.0, 3.99613], [2.826, 2.826, 3.99613], [2.825328, -0.000307, 1.998065], [0.000672, 2.825693, 1.998065], [2.826672, 0.000307, 5.994196], [-0.000672, 2.826307, 5.994196]]}}, {"material": "SrZrO₃", "is_an_ordered_model_of_an_alloy": false, "strains_along_the_cell_vectors_in_the_plane_percent": [-2.75, -2.75], "principal_strains_in_the_plane_percent": [-2.75, -2.75], "strain_along_the_growth_percent": 2.79, "mean_bonds_A": {"Zr–O": 2.081}, "mean_B_O_B_angles_degrees": {"in the plane": 151.1, "across the plane": 173.7}, "electronic_permittivity_r2scan": 4.27, "share_of_exact_exchange": 0.234, "orbitals_of_the_edges_r2scan": {"valence": {"O 2p": 0.988, "Zr 4p": 0.011}, "conduction": {"O 2p": 0.036, "Zr 4d": 0.959}}, "gap_eV": {"r²SCAN": 4.298, "HSE06": 5.349, "dielectric-dependent hybrid": 5.945, "that hybrid with spin–orbit coupling": 5.905}, "structure_before_relaxing_A": {"symbols": ["O", "O", "O", "O", "O", "O", "O", "O", "O", "O", "O", "O", "Zr", "Zr", "Zr", "Zr", "Sr", "Sr", "Sr", "Sr"], "cell": [[5.652, 0.0, 0.0], [0.0, 5.652, 0.0], [0.0, 0.0, 8.358838]], "positions": [[1.2717, 1.5543, -0.208956], [4.0977, 1.2717, 0.208956], [1.5543, 4.3803, -0.208956], [4.3803, 4.0977, 0.208956], [0.28262, 0.0, 2.089709], [2.54338, 2.826, 2.089709], [1.5543, 1.2717, 4.388375], [4.3803, 1.5543, 3.970463], [1.2717, 4.0977, 4.388375], [4.0977, 4.3803, 3.970463], [-0.28262, 0.0, 6.269128], [3.10862, 2.826, 6.269128], [0.0, 0.0, 0.0], [2.826, 2.826, 0.0], [0.0, 0.0, 4.179419], [2.826, 2.826, 4.179419], [2.826, 0.0, 2.089709], [0.0, 2.826, 2.089709], [2.826, 0.0, 6.269128], [0.0, 2.826, 6.269128]]}, "structure_after_relaxing_A": {"symbols": ["O", "O", "O", "O", "O", "O", "O", "O", "O", "O", "O", "O", "Zr", "Zr", "Zr", "Zr", "Sr", "Sr", "Sr", "Sr"], "cell": [[5.652, 0.0, 0.0], [0.0, 5.652, 0.0], [0.0, -0.020263, 8.449337]], "positions": [[1.052119, 1.75367, 8.376766], [3.878119, 1.052067, 0.07257], [1.773881, 4.57967, 8.376766], [4.599881, 3.878067, 0.07257], [0.116228, -0.005066, 2.112334], [2.709772, 2.820934, 2.112334], [1.773881, 1.041936, 4.297239], [4.599881, 1.763801, 4.152098], [1.052119, 3.867936, 4.297239], [3.878119, 4.589801, 4.152098], [5.535772, -0.015197, 6.337003], [2.942228, 2.810803, 6.337003], [0.0, -0.0, 0.0], [2.826, 2.826, 0.0], [0.0, -0.010131, 4.224668], [2.826, 2.815869, 4.224668], [2.800912, -0.005066, 2.112334], [0.025088, 2.820934, 2.112334], [2.851088, -0.015197, 6.337003], [-0.025088, 2.810803, 6.337003]]}}], "superlattice": {"thicknesses_A": {"KNbO₃": 22.0, "SrZrO₃": 27.5}, "atoms_held": [1, 3, 6, 8, 11, 14, 17, 20, 23, 26, 29, 31, 34, 36, 39, 42, 45, 48, 51, 53, 56, 59, 63, 66, 70, 73, 76, 79, 82, 85, 89, 92, 95, 98, 102, 105, 108, 111, 115, 118], "structure_before_relaxing_A": {"symbols": ["O", "O", "O", "O", "O", "O", "O", "O", "O", "O", "O", "O", "O", "O", "O", "O", "O", "O", "O", "O", "O", "O", "O", "O", "O", "O", "O", "O", "O", "O", "O", "O", "O", "Nb", "Nb", "Nb", "Nb", "Nb", "Nb", "Nb", "Nb", "Nb", "Nb", "Nb", "K", "K", "K", "K", "K", "K", "K", "K", "K", "K", "K", "O", "O", "O", "O", "O", "O", "O", "O", "O", "O", "O", "O", "O", "O", "O", "O", "O", "O", "O", "O", "O", "O", "O", "O", "O", "O", "O", "O", "O", "O", "O", "O", "O", "O", "O", "O", "O", "O", "O", "Zr", "Zr", "Zr", "Zr", "Zr", "Zr", "Zr", "Zr", "Zr", "Zr", "Zr", "Zr", "Zr", "Sr", "Sr", "Sr", "Sr", "Sr", "Sr", "Sr", "Sr", "Sr", "Sr", "Sr", "Sr", "Sr"], "cell": [[5.652, 0.0, 0.0], [0.0, 5.652, 0.0], [0.0, -0.065855, 49.439063]], "positions": [[1.413109, 1.347077, 49.438843], [1.413109, 1.412932, 7.992041], [1.413109, 1.412932, 15.984302], [4.239109, 1.413068, 7.992481], [4.239109, 1.413068, 15.984742], [1.412891, 4.173077, 49.438843], [1.412891, 4.238932, 7.992041], [1.412891, 4.238932, 15.984302], [4.238891, 4.239068, 7.992481], [4.238891, 4.239068, 15.984742], [5.651492, -0.000347, 1.998065], [5.651492, -0.000347, 9.990326], [5.651492, -0.000347, 17.982587], [2.826508, 2.825653, 1.998065], [2.826508, 2.825653, 9.990326], [2.826508, 2.825653, 17.982587], [1.413109, 1.412932, 3.99635], [1.413109, 1.412932, 11.988611], [1.413109, 1.412932, 19.980872], [4.239109, 1.413068, 3.99591], [4.239109, 1.413068, 11.988171], [4.239109, 1.413068, 19.980432], [1.412891, 4.238932, 3.99635], [1.412891, 4.238932, 11.988611], [1.412891, 4.238932, 19.980872], [4.238891, 4.239068, 3.99591], [4.238891, 4.239068, 11.988171], [4.238891, 4.239068, 19.980432], [0.000508, 0.000347, 5.994196], [0.000508, 0.000347, 13.986457], [2.825492, 2.826347, 5.994196], [2.825492, 2.826347, 13.986457], [2.825492, 2.826347, 21.978718], [-0.0, -0.0, 0.0], [-0.0, -0.0, 7.992261], [-0.0, -0.0, 15.984522], [2.826, 2.826, 7.992261], [2.826, 2.826, 15.984522], [-0.0, -0.0, 3.99613], [-0.0, -0.0, 11.988391], [-0.0, -0.0, 19.980652], [2.826, 2.826, 3.99613], [2.826, 2.826, 11.988391], [2.826, 2.826, 19.980652], [2.825328, -0.000307, 1.998065], [2.825328, -0.000307, 9.990326], [2.825328, -0.000307, 17.982587], [0.000672, 2.825693, 1.998065], [0.000672, 2.825693, 9.990326], [0.000672, 2.825693, 17.982587], [2.826672, 0.000307, 5.994196], [2.826672, 0.000307, 13.986457], [5.651328, 2.826307, 5.994196], [5.651328, 2.826307, 13.986457], [5.651328, 2.826307, 21.978718], [1.052119, 1.768867, 24.018481], [1.052119, 1.748604, 32.467818], [1.052119, 1.728341, 40.917155], [3.878119, 1.047001, 24.163622], [3.878119, 1.026738, 32.612959], [3.878119, 1.006475, 41.062296], [3.878119, 1.052067, 0.07257], [1.773881, 4.594867, 24.018481], [1.773881, 4.574604, 32.467818], [1.773881, 4.554341, 40.917155], [4.599881, 3.873001, 24.163622], [4.599881, 3.852738, 32.612959], [4.599881, 3.832475, 41.062296], [4.599881, 3.878067, 0.07257], [0.116228, -0.010132, 26.203386], [0.116228, -0.030395, 34.652723], [0.116228, -0.050658, 43.10206], [2.709772, 2.815868, 26.203386], [2.709772, 2.795605, 34.652723], [2.709772, 2.775342, 43.10206], [1.773881, 1.03687, 28.388291], [1.773881, 1.016607, 36.837628], [1.773881, 0.996344, 45.286965], [4.599881, 1.758735, 28.24315], [4.599881, 1.738472, 36.692487], [4.599881, 1.718209, 45.141824], [1.052119, 3.86287, 28.388291], [1.052119, 3.842607, 36.837628], [1.052119, 3.822344, 45.286965], [3.878119, 4.584735, 28.24315], [3.878119, 4.564472, 36.692487], [3.878119, 4.544209, 45.141824], [5.535772, 0.0, 21.978718], [5.535772, -0.020263, 30.428055], [5.535772, -0.040526, 38.877392], [5.535772, -0.060789, 47.326729], [2.942228, 2.805737, 30.428055], [2.942228, 2.785474, 38.877392], [2.942228, 2.765211, 47.326729], [-0.0, -0.005066, 24.091052], [-0.0, -0.025329, 32.540389], [-0.0, -0.045592, 40.989726], [2.826, 2.820934, 24.091052], [2.826, 2.800671, 32.540389], [2.826, 2.780408, 40.989726], [2.826, 2.826, 0.0], [-0.0, -0.015197, 28.31572], [-0.0, -0.03546, 36.765057], [-0.0, -0.055723, 45.214394], [2.826, 2.810803, 28.31572], [2.826, 2.79054, 36.765057], [2.826, 2.770277, 45.214394], [2.800912, -0.010132, 26.203386], [2.800912, -0.030395, 34.652723], [2.800912, -0.050658, 43.10206], [0.025088, 2.815868, 26.203386], [0.025088, 2.795605, 34.652723], [0.025088, 2.775342, 43.10206], [2.851088, 0.0, 21.978718], [2.851088, -0.020263, 30.428055], [2.851088, -0.040526, 38.877392], [2.851088, -0.060789, 47.326729], [5.626912, 2.805737, 30.428055], [5.626912, 2.785474, 38.877392], [5.626912, 2.765211, 47.326729]]}, "structure_after_relaxing_A": {"symbols": ["O", "O", "O", "O", "O", "O", "O", "O", "O", "O", "O", "O", "O", "O", "O", "O", "O", "O", "O", "O", "O", "O", "O", "O", "O", "O", "O", "O", "O", "O", "O", "O", "O", "Nb", "Nb", "Nb", "Nb", "Nb", "Nb", "Nb", "Nb", "Nb", "Nb", "Nb", "K", "K", "K", "K", "K", "K", "K", "K", "K", "K", "K", "O", "O", "O", "O", "O", "O", "O", "O", "O", "O", "O", "O", "O", "O", "O", "O", "O", "O", "O", "O", "O", "O", "O", "O", "O", "O", "O", "O", "O", "O", "O", "O", "O", "O", "O", "O", "O", "O", "O", "Zr", "Zr", "Zr", "Zr", "Zr", "Zr", "Zr", "Zr", "Zr", "Zr", "Zr", "Zr", "Zr", "Sr", "Sr", "Sr", "Sr", "Sr", "Sr", "Sr", "Sr", "Sr", "Sr", "Sr", "Sr", "Sr"], "cell": [[5.652, 0.0, 0.0], [0.0, 5.652, 0.0], [0.0, -0.065855, 49.439063]], "positions": [[1.209078, 1.478202, 49.236969], [1.413109, 1.412932, 7.992041], [1.412601, 1.374954, 15.985525], [4.239109, 1.413068, 7.992481], [4.240251, 1.377085, 15.987933], [1.544022, 4.383649, 49.244665], [1.412891, 4.238932, 7.992041], [1.413155, 4.2036, 15.980143], [4.238891, 4.239068, 7.992481], [4.240422, 4.199429, 15.98711], [5.664811, -0.001503, 1.9503], [5.651492, -0.000347, 9.990326], [5.646556, -0.024152, 17.981165], [2.81697, 2.800958, 2.04886], [2.826508, 2.825653, 9.990326], [2.803887, 2.813871, 17.978915], [1.410913, 1.372278, 4.001891], [1.413109, 1.412932, 11.988611], [1.425516, 1.372899, 20.014757], [4.250779, 1.379321, 3.994361], [4.239109, 1.413068, 11.988171], [4.217041, 1.412633, 19.965623], [1.405159, 4.210022, 4.001457], [1.412891, 4.238932, 11.988611], [1.388363, 4.235646, 20.021706], [4.240092, 4.217135, 3.994091], [4.238891, 4.239068, 11.988171], [4.165414, 4.283762, 20.001447], [-0.001543, -0.009888, 5.989756], [0.000508, 0.000347, 13.986457], [2.82811, 2.809086, 6.007331], [2.825492, 2.826347, 13.986457], [2.837357, 2.779273, 21.931389], [-0.005036, 0.006479, -0.022672], [0.0, 0.0, 7.992261], [0.004591, 0.116032, 15.984574], [2.826, 2.826, 7.992261], [2.829266, 2.94328, 15.984873], [0.002285, 0.121965, 4.011182], [0.0, 0.0, 11.988391], [0.101887, 0.008204, 19.9906], [2.825918, 2.955101, 3.984516], [2.826, 2.826, 11.988391], [2.931223, 2.835351, 19.989615], [2.825716, 0.033471, 1.999644], [2.825328, -0.000307, 9.990326], [2.849677, 0.030154, 17.96173], [0.001157, 2.857314, 2.001165], [0.000672, 2.825693, 9.990326], [0.026224, 2.854381, 17.980295], [2.827054, 0.029038, 6.007248], [2.826672, 0.000307, 13.986457], [5.651909, 2.854591, 6.007118], [5.651328, 2.826307, 13.986457], [5.687785, 2.838578, 22.036284], [1.107087, 1.71836, 24.217072], [1.052119, 1.748604, 32.467818], [1.052287, 1.726734, 40.922333], [3.902719, 1.071293, 24.088863], [3.878119, 1.026738, 32.612959], [3.874513, 1.002198, 41.052537], [4.105765, 1.205488, -0.157977], [1.771437, 4.592226, 23.958525], [1.773881, 4.574604, 32.467818], [1.772413, 4.552693, 40.923541], [4.537302, 3.940842, 24.254036], [4.599881, 3.852738, 32.612959], [4.602601, 3.82888, 41.054069], [4.453276, 4.10594, -0.14966], [0.096096, -0.054515, 26.212339], [0.116228, -0.030395, 34.652723], [0.089713, -0.042841, 43.102826], [2.744827, 2.85148, 26.212834], [2.709772, 2.795605, 34.652723], [2.736134, 2.778282, 43.095067], [1.774983, 1.041074, 28.360328], [1.773881, 1.016607, 36.837628], [1.781194, 0.987447, 45.257363], [4.600971, 1.75922, 28.251691], [4.599881, 1.738472, 36.692487], [4.602647, 1.718992, 45.168744], [1.053775, 3.863942, 28.408984], [1.052119, 3.842607, 36.837628], [1.042574, 3.813349, 45.251808], [3.874374, 4.593868, 28.265452], [3.878119, 4.564472, 36.692487], [3.875735, 4.547334, 45.163208], [5.571747, 0.006876, 21.929317], [5.546293, -0.010486, 30.431386], [5.535772, -0.040526, 38.877392], [5.602267, -0.061281, 47.331265], [2.941015, 2.79274, 30.431502], [2.942228, 2.785474, 38.877392], [2.881772, 2.778655, 47.299847], [0.015649, -0.003394, 24.119369], [0.0, -0.025329, 32.540389], [-0.002265, -0.047201, 40.988533], [2.825897, 2.827675, 24.120119], [2.826, 2.800671, 32.540389], [2.827291, 2.778563, 40.984699], [2.82517, 2.833771, -0.045708], [0.001561, -0.014336, 28.321933], [0.0, -0.03546, 36.765057], [0.002112, -0.058329, 45.215132], [2.828962, 2.81724, 28.322046], [2.826, 2.79054, 36.765057], [2.82336, 2.76829, 45.20168], [2.81693, -0.005739, 26.175696], [2.800912, -0.030395, 34.652723], [2.805338, -0.058119, 43.098567], [0.019341, 2.834176, 26.230227], [0.025088, 2.795605, 34.652723], [0.018706, 2.766567, 43.098958], [2.896713, 0.021815, 21.99919], [2.846227, -0.011355, 30.424394], [2.851088, -0.040526, 38.877392], [2.835288, -0.06715, 47.322781], [5.625065, 2.805575, 30.434252], [5.626912, 2.785474, 38.877392], [5.639306, 2.761142, 47.322752]]}}, "run_times": ["r²SCAN relaxation of a strained layer in the DFT code, 4 runs (20 atoms): 16 to 40 s each on 16 vCPUs (AMD EPYC, Intel Xeon).", "r²SCAN bands and permittivity of a strained layer in the DFT code, 2 runs (20 atoms): 71 to 78 s each on 16 vCPUs (AMD EPYC, Intel Xeon).", "r²SCAN, HSE06, dielectric-dependent hybrid and spin–orbit levels of a strained layer in the DFT code, 2 runs (20 atoms): 92 to 118 s each on 16 vCPUs (AMD EPYC).", "r²SCAN relaxation of the superlattice (120 atoms): 317 s on 16 vCPUs (AMD EPYC)."]}